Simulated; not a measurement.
{"formula": "CeTe2Br2", "space_group": "C2/m", "property": "refractive index and optical absorption", "method": {"name": "r²SCAN+rVV10 by independent particles, moved to HSE06's gap, without excitons, local fields, phonons or spin–orbit coupling", "program": "dft", "known_error": "We have no test on magnets, and in our tests on 54 other crystals with direct gaps over 1.2 eV, it missed the refractive index measured below the gap by 3% on average."}, "notes": ["Spin–orbit coupling, which is left out, splits a partly filled f shell, and may change the gap and this spectrum markedly.", "The onsets share the error of HSE06's gap. We have no test on such magnets, and in our tests on 44 magnetic insulators of 3d metals HSE06 missed the measured gap by 0.7 eV on average.", "The remaining notes are on the crystal's structure and ground state.", "r²SCAN leaves the 4f electron of trivalent Ce at the Fermi level, which can make an insulator a metal. A partly filled 4f shell has several states in r²SCAN, and a calculation can end in one that is up to 0.1 eV per atom above the lowest.", "Beside the open 4f shell of trivalent Ce, Eu or Yb, the gap in r²SCAN+rVV10 usually opens at the 4f levels, and was 4 to 8 times too narrow in our tests on five oxides.", "r²SCAN+rVV10 can choose the wrong magnetic order, or give one to a crystal that really has none."], "caution": "Some of these results are doubtful; see the notes after them.", "values": {"refractive_index_at_long_wavelengths": 3.58, "electronic_permittivity": 12.8, "refractive_index_at_589_nm": 2.42, "refractive_index_at_589_nm_by_polarisation": {"at 56° from c": 1.05, "along b": 2.49, "at 31° from a": 3.35}, "birefringence_at_long_wavelengths": 1.346, "birefringence_at_589_nm": 2.3, "abbe_number": null, "onset_of_direct_absorption_at_1_per_μm_eV": 0.55, "onset_above_band_gap_eV": 0.12, "onset_of_direct_absorption_at_10_per_μm_eV": 0.81, "direct_absorption_at_589_nm_per_μm": 15, "efficiency_of_an_ideal_solar_cell_0.5_μm_thick_by_direct_absorption_percent": 10.7}, "structure": {"cell": {"a": 7.276, "b": 14.57, "c": 7.315, "beta": 115.4}, "sites": [["Ce", "4g", 0, 0.1576, 0], ["Te", "4i", 0.1392, 0, 0.3515], ["Te", "4i", 0.3519, 0, 0.1304], ["Br", "8j", 0.2871, 0.2901, 0.2528]], "relaxed_in": "r²SCAN+rVV10", "starting_structure": "a calculated one from the Alexandria database"}, "ground_state": {"method": "r²SCAN+rVV10", "program": "dft", "energy_above_hull_meV_per_atom": 116, "magnetic_order": "antiferromagnetic", "kind_of_order_is_decided_in_this_method": false}, "notes_on_the_results": {"notes": ["Every transition is moved up by 0.32 eV, which makes the least direct gap 0.55 eV, as in HSE06. The band gap in HSE06 is 0.43 eV, and without phonons nothing is absorbed between the two.", "The transition across r²SCAN+rVV10's least direct gap is weak: its Kane energy 2|p|²/m is 0.01 eV, as a mean over polarisations. The first transition at that point whose mean Kane energy is 1 eV or more lies 2.92 eV higher.", "Some polarisation reaches 1 per μm at 0.55 eV, and at 0.82 eV all of them do, a spread of 0.27 eV. The first polarisation lies along b and the last at 28° from c, 90° apart.", "Up to 8 eV, the mean ε₂, smoothed by 0.1 eV, has 5 peaks, of which the lowest in energy and the most prominent are 21 at 0.9 eV, 4.3 at 1.7 eV, 6.1 at 3.5 eV and 6.6 at 7.4 eV.", "Light of 589 nm lies above the direct gap, so the index there is the real part of a complex one, which we haven't tested and which can change fast with the wavelength. The mean index doesn't rise from 656 nm to 486, where it is 2.53 and 2.43, so it has no Abbe number.", "Sunlight (AM1.5G) offers 66.8 mA/cm² above the band gap of 0.43 eV, of which a film 500 nm thick on a mirror, with no reflection at its front, absorbs 63.8 by direct transitions. With only the radiative loss of a perfect absorber with that gap, a film's efficiency would be 10.7%. That is as uncertain as the absorption near the edge.", "The shift exceeds the gap that it corrects, so the strength of the absorption near the edge is uncertain. Where that absorption is strong, the index is uncertain too, even at long wavelengths. In a magnet one shift for all transitions is crude, and those within an ion's own shell, which colour many such crystals, are missing. Local fields would lower the index and the absorption most for light polarised perpendicular to its layers. In our tests on four layered semiconductors, that index less the one within the layers was 0.2 to 0.6 too high, so a large birefringence may be half the real one, and a small one many times too small or of the wrong sign. If p, d or f levels of Te form a band edge, spin–orbit coupling mixes them, which can brighten a weak or forbidden transition, though not one that parity forbids, and can shrink the spread between polarisations. r²SCAN+rVV10 misplaces the f levels of Ce, so the transitions from or to them are unreliable.", "The remaining notes are on the crystal's structure and ground state.", "The crystal's relaxation moved far from the starting structure.", "The magnetic order is undecided, since the states that were compared may fill their orbitals differently."]}, "run_times": {"this_property": ["HSE06 single point with band energies, 4 runs (20 atoms, 12 k-points, spin-polarised): from 14 min (bands at 7 k-points) to 24 min (bands at 15 k-points) on 32 vCPUs (Intel Xeon), summing to 77 min.", "PBEsol+U single point, 3 runs (20 atoms, 4 k-points, spin-polarised): 45 s to 2.9 min each on 4 vCPUs (Intel Xeon), summing to 5.0 min.", "PBEsol+U search for the lowest filling of the orbitals (20 atoms, 4 k-points, spin-polarised, light settings): 2.3 min on 4 vCPUs (Intel Xeon).", "r²SCAN+rVV10 single point with independent-particle optics, 2 runs (20 atoms, 160 k-points, spin-polarised): 6.6 min (1 k-point for the optics, 75 empty bands) and 1.7 h (167 empty bands, k·p interpolation between the k-points) on 16 vCPUs (Intel Xeon).", "Together these used 71 vCPU-hours."]}}